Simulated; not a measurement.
{"formula": "BaAgAmSe3", "space_group": "Cmcm", "property": "electric field gradients and quadrupole couplings", "method": {"name": "r²SCAN+rVV10", "program": "dft", "known_error": "In our tests on 74 crystals, none a known magnet or with a U, 83 quadrupole couplings lay typically 10% from the measured ones, but small ones can be far off, and in four salts with nearly degenerate d orbitals Fe's Mössbauer splittings were mostly 1.6 to 3 times too large."}, "notes": ["The gradients are for atoms at rest. Vzz is the tensor's principal value of largest size. A coupling is the size of eQVzz/h, for the isotope's tabulated quadrupole moment Q (Stone, IAEA, INDC(NDS)-0833, 2021). A site's number counts its element's sites in the structure's order.", "Spin–orbit coupling is left out, which can move the gradients at and beside Am. In our tests it moved some heavy elements' by next to nothing, and Bi's in Bi₂Se₃ by over half.", "The gradients are those of the magnetic state, whose order, uneven filling of the orbitals or slight distortion can give a site a gradient or an asymmetry that the structure's symmetry forbids. Where it makes a site's atoms differ, the largest is given. An NQR line leaves out the hyperfine field of that order, which would split it.", "The remaining notes are on the crystal's structure and ground state.", "Nearly all the compounds of Am from which the hull is built are copies of like elements' compounds, so a missing competing phase is likelier than usual.", "A partly filled 5f shell has several states in r²SCAN, and a calculation can end in one that is up to 0.1 eV per atom above the lowest, with another gap and another ranking of the magnetic orders. In our tests against measurement, r²SCAN bound trivalent americium too weakly, by about 0.8 eV for each Am atom, and tetravalent by 0.4. So it can make americium divalent where it really isn't.", "The ground state's moments on americium are the spins alone, without the orbital moments that spin–orbit coupling brings. In trivalent americium, the usual kind, the orbital moment cancels the spin, so americium may really have no moment.", "r²SCAN puts the filled 5f levels of americium too high and the empty ones too low, which can close a gap, and then makes its magnetic order unreliable.", "r²SCAN+rVV10 can give a metal moments that are too large, or that the real one lacks, and can choose the wrong order."], "caution": "Some of these results are doubtful; see the notes after them.", "structure": {"cell": {"a": 4.32, "b": 14.1, "c": 10.77}, "sites": [["Ag", "4c", 0, 0.4701, 0.25], ["Ba", "4c", 0, 0.7499, 0.25], ["Am", "4a", 0, 0, 0], ["Se", "4c", 0, 0.08, 0.25], ["Se", "8f", 0, 0.3616, 0.0523]], "relaxed_in": "r²SCAN+rVV10", "starting_structure": "a guess, made by putting other elements into another crystal's structure, with its cell estimated from like compounds, by learned potentials and a fit to DFT's volumes"}, "values": {"sites": {"Ag": {"Vzz_1e21_V_per_m2": -2.45, "asymmetry": 0.95}, "Ba": {"Vzz_1e21_V_per_m2": -1.32, "asymmetry": 0.01, "Vzz_axis": "along a", "isotope": "137Ba", "quadrupole_coupling_size_MHz": 7.55, "highest_NQR_line_MHz": 3.77}, "Am": {"Vzz_1e21_V_per_m2": null}, "Se1": {"Vzz_1e21_V_per_m2": -7.18, "asymmetry": 0.82}, "Se2": {"Vzz_1e21_V_per_m2": 9.9, "asymmetry": 0.09}}}, "ground_state": {"method": "r²SCAN+rVV10", "program": "dft", "energy_above_hull_meV_per_atom": 0, "magnetic_order": "ferromagnetic"}, "notes_on_the_results": {"notes": ["In 10²¹ V/m², Vzz comes out as +8.05 (asymmetry 0.32) at Am. That isn't given as a value, since the f shell may be partly filled, and this calculation can't be relied on for which of its orbitals are filled.", "At Ag, Se1 and Se2, a coarser mesh of k-points may change the gradient by up to a quarter, or by 0.04 × 10²¹ V/m² where it is small.", "Where the asymmetry is near 1, Vzz's sign and axis say little."]}, "run_times": {"this_property": ["r²SCAN+rVV10 single point with electric field gradients, 2 runs (12 atoms, spin-polarised): 2.0 min (288 k-points) and 3.9 min (600 k-points) on 16 vCPUs (Intel Xeon)."]}}